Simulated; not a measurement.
{"formula": "Rh4Pt3", "space_group": "Imm2", "property": "Bader charges", "method": {"name": "r²SCAN, with Bader's analysis of the density", "program": "our DFT code", "known_error": "In our tests on over 100 crystals, our DFT code's and VASP's mean charges of an element differed by 0.01 e in the median, and by about 0.3 e at most, in perchlorates, where our DFT code's match a calculation with all the electrons."}, "notes": ["Sites are numbered by element in the order of the structure's list, and are given only where an element's atoms differ by 0.05 e or more.", "A Bader charge is not an oxidation state: in a salt it's usually smaller, and in an alloy it also counts how the atoms share the space.", "Our own script averages the atoms' charges, and gives any maximum of the density on a bond between two like atoms of a non-metal or metalloid to those atoms.", "Electrons between the atoms, as in an electride, count as an atom's unless the density has a maximum there.", "The values leave out spin–orbit coupling."], "caution": "The crystal's structure or ground state is in some doubt; see the notes after the results.", "values": {"mean_charges_e": {"Rh": 0.13, "Pt": -0.17}, "charges_of_unlike_sites_e": {"Rh1": 0.12, "Rh2": 0.1, "Rh3": 0.21, "Rh4": 0.08, "Pt1": -0.16, "Pt2": -0.22, "Pt3": -0.13}, "mean_basin_volumes_Å3": {"Rh": 13.6, "Pt": 15.5}}, "structure": {"cell": {"a": 2.728, "b": 3.853, "c": 19.176}, "sites": [["Rh", "2a", 0, 0, 0], ["Rh", "2a", 0, 0, 0.1372], ["Rh", "2a", 0, 0, 0.2805], ["Rh", "2a", 0, 0, 0.5684], ["Pt", "2a", 0, 0, 0.4278], ["Pt", "2a", 0, 0, 0.7089], ["Pt", "2a", 0, 0, 0.8529]], "relaxed_in": "r²SCAN", "starting_structure": "a calculated one from the Alexandria database"}, "ground_state": {"method": "r²SCAN", "program": "our DFT code", "energy_above_hull_meV_per_atom": 11, "magnetic_order": "antiferromagnetic", "kind_of_order_is_decided_in_this_method": false}, "notes_on_the_results": {"notes": ["The remaining notes are on the crystal's structure and ground state.", "The magnetic order is undecided, since the lowest states are too close to rank with confidence. DFT often gives a metal weak moments that the real one lacks, so this one's may not be real.", "The moments vanish in a run with spin–orbit coupling, so the magnetic order that is given may exist only without it."]}, "run_times": {"this_property": ["Our DFT code, r²SCAN single point with Bader charges (14 atoms, 576 k-points, spin-polarised): 2.2 min on 16 vCPUs (AMD EPYC)."]}}